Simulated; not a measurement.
{"formula": "CaBi2HfO6", "space_group": "R3", "property": "Seebeck coefficient against doping and temperature", "of": {"carriers": "holes"}, "method": {"name": "Boltzmann equation at a constant relaxation time, on HSE06's bands with spin–orbit coupling, as our own script fitted them to its levels and r²SCAN's", "program": "The DFT code and BoltzTraP2 26.3.1", "known_error": "In our only tests with gaps over 1 eV in r²SCAN, on three oxides and TiCoSb, whose gaps reach 2.2 eV, it fell short of all 14 measured coefficients, typically by a third."}, "notes": ["BoltzTraP2 interpolated the bands from 197 k-points that symmetry leaves distinct, and misses further points near the edges by about 1 meV.", "Each mass is that of one parabolic band with as many holes and the same conductivity or Seebeck coefficient.", "The values without an axis are for grains of all orientations side by side.", "While one sign of carrier conducts, the coefficient depends on how the relaxation time changes with energy, and not on its length. The second set of values has scattering in proportion to the density of states, which in doped crystals missed measurements by more, nearly always falling short, and sometimes had the wrong sign.", "Doping only moves the Fermi level in the static crystal's bands, which is crude at 10²¹ per cm³. Phonon drag and polarons are left out, and whether the crystal can be so doped or so heated isn't calculated.", "The remaining notes are on the crystal's structure and ground state.", "With spin–orbit coupling a gap in r²SCAN is usually too narrow, so it needn't be nearer the real one than the gap without."], "caution": "Some of these results are doubtful; see the notes after them.", "values": {"net_doping_per_cm3": [1e+18, 1e+19, 1e+20, 1e+21], "seebeck_coefficient_microvolt_per_K": {"300 K": [744, 546, 348, 156], "600 K": [801, 603, 405, 206], "900 K": [838, 640, 441, 243]}, "seebeck_coefficient_with_scattering_by_density_of_states_microvolt_per_K": {"300 K": [688, 490, 293, 108], "600 K": [813, 615, 418, 233], "900 K": [894, 695, 498, 308]}, "seebeck_coefficient_by_axis_microvolt_per_K": {"a": {"300 K": [749, 550, 353, 160], "600 K": [802, 603, 405, 205], "900 K": [834, 636, 438, 239]}, "c": {"300 K": [738, 540, 342, 150], "600 K": [801, 603, 404, 207], "900 K": [843, 645, 447, 250]}}, "conductivity_over_relaxation_time_1e18_per_ohm_m_s": {"300 K": [0.0052, 0.052, 0.51, 4.3], "600 K": [0.0028, 0.028, 0.27, 2.5], "900 K": [0.002, 0.02, 0.2, 1.8]}, "conductivity_over_relaxation_time_by_axis_1e18_per_ohm_m_s": {"a": {"300 K": [0.0047, 0.047, 0.46, 4.0], "600 K": [0.0025, 0.025, 0.25, 2.3], "900 K": [0.0018, 0.018, 0.18, 1.7]}, "c": {"300 K": [0.0063, 0.062, 0.61, 5.1], "600 K": [0.0032, 0.032, 0.32, 2.9], "900 K": [0.0023, 0.023, 0.23, 2.2]}}, "fermi_level_below_the_valence_band_top_eV": {"300 K": [-0.17, -0.11, -0.05, 0.02], "600 K": [-0.4, -0.28, -0.16, -0.04], "900 K": [-0.64, -0.47, -0.29, -0.1]}, "conductivity_mass_in_electron_masses": {"300 K": [5.4, 5.4, 5.5, 6.5], "600 K": [10, 10, 10, 11], "900 K": [14, 14, 14, 15]}, "seebeck_mass_in_electron_masses": {"300 K": [7.0, 7.0, 7.0, 6.5], "600 K": [5.4, 5.4, 5.4, 5.0], "900 K": [4.8, 4.8, 4.8, 4.6]}, "highest_power_factor_over_relaxation_time_1e10_W_per_m_K2_s": {"300 K": 11, "600 K": 10, "900 K": 11}, "doping_at_that_power_factor_per_cm3": {"300 K": 7e+20, "600 K": 1e+21, "900 K": 1e+21}, "seebeck_coefficient_at_that_power_factor_microvolt_per_K": {"300 K": 188, "600 K": 206, "900 K": 243}, "gap_of_these_bands_eV": 3.69}, "structure": {"cell": {"a": 5.913, "c": 14.847}, "sites": [["Ca", "3a", 0, 0, 0], ["Bi", "3a", 0, 0, 0.2172], ["Bi", "3a", 0, 0, 0.7148], ["Hf", "3a", 0, 0, 0.5053], ["O", "9b", 0.0123, 0.4195, 0.78], ["O", "9b", 0.0284, 0.7519, 0.6079]], "relaxed_in": "r²SCAN", "starting_structure": "a calculated one from the Alexandria database"}, "ground_state": {"method": "r²SCAN", "program": "dft", "energy_above_hull_meV_per_atom": 54, "magnetic_order": "none"}, "notes_on_the_results": {"notes": ["The holes are so heavy that they may hop rather than move in bands, which the calculation assumes.", "The bands are r²SCAN's, corrected by a fit to HSE06's own levels at 40 k-points. Near the edges the fit misses a point that is left out of it by about 4 meV, on average.", "The bands have a gap of 3.69 eV, against a gap of 3.03 eV in r²SCAN with spin–orbit coupling.", "Within 0.3 eV of their top, the valence bands have maxima at a point near k = (0.33, 0.01, 1.43) (one valley, in one spin–orbit branch), at a point near k = (0.08, 0.3, 1.5) (one valley, in one spin–orbit branch, 0.04 eV lower), at a point near k = (0.13, −0.04, 1.49) (one valley, in one spin–orbit branch, 0.15 eV lower) and at the zone-boundary point k = (0, 0, 1.5) (one valley, in one spin–orbit branch, 0.16 eV lower). Here k is in the reciprocal axes of the conventional cell. Valleys with a barrier of under 15 meV between them count as one. Where the coupling parts the spins, a valley that is named for a point may lie beside it.", "The highest power factor is sought among the dopings of 10¹⁷ to 10²¹ per cm³ that give the coefficient the carriers' own sign, and leave the Fermi level within 0.5 eV of the gap. At 600 and 900 K it is still rising at one of those limits.", "The remaining notes are on the crystal's structure and ground state.", "Without spin–orbit coupling, a wide gap in r²SCAN of an oxide of Bi is typically within about 10% of the measured edge of absorption."]}, "run_times": {"this_property": ["r²SCAN+SOC single point with band energies, 6 runs (10 atoms, 4×4×4 k-mesh): from 6 s (bands at 6 k-points) to 23 s (bands at 80 k-points) on 16 vCPUs (AMD EPYC), summing to 80 s.", "Gaussian-process model of a hybrid's correction to the bands, 3 runs: 1 to 2 s each on 4 vCPUs (AMD EPYC), summing to 5 s.", "HSE06+SOC single point with band energies, 2 runs (10 atoms, 3×3×3 k-mesh, light settings): 1.8 min (bands at 15 k-points) and 2.1 min (bands at 19 k-points) on 16 vCPUs (AMD EPYC).", "BoltzTraP2, band interpolation and Boltzmann transport (10 atoms, 10 bands, 197 irreducible k-points): 6 s on 4 vCPUs (AMD EPYC).", "BoltzTraP2, band interpolation and search for valleys (10 atoms, 10 bands, 197 irreducible k-points): 4 s on 4 vCPUs (AMD EPYC).", "Together these used 86 vCPU-minutes."]}}